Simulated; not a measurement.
{"formula": "La3Cu3Bi4", "space_group": "I-43d", "property": "pair of antisites", "of": {"defect": "Bi and Cu on each other's sites", "charge": 0}, "method": {"name": "r²SCAN+rVV10 supercell, relaxed in a fixed cell", "program": "dft", "known_error": "It wasn't checked against measurement; in our tests larger cells changed it by up to 0.52 eV, and may change it by more where the two atoms aren't neighbours or leave their sites."}, "notes": ["Two nearby atoms of unlike elements, from among Bi, Cu and La, were exchanged in a supercell of 60 atoms that repeats every 10.0 Å, and all atoms were relaxed in the fixed cell.", "Only the neutral defect was calculated, though in a crystal with a gap a charged one may cost less.", "The values leave out spin–orbit coupling.", "The remaining notes are on the crystal's structure and ground state.", "The ground state's band edges weren't searched for again with spin–orbit coupling, so its gap with that may be too wide. The ground state's two gaps alone don't show whether spin–orbit coupling has inverted the bands.", "With spin–orbit coupling a gap in r²SCAN+rVV10 is usually too narrow, unless the bands are inverted, so it needn't be nearer the real one than the gap without."], "caution": "The crystal's structure or ground state is in some doubt; see the notes after the results.", "values": {"energy_to_exchange_two_nearby_atoms_eV": 4.62}, "structure": {"cell": {"a": 10.024}, "sites": [["La", "12a", 0.375, 0, 0.25], ["Cu", "12b", 0.875, 0, 0.25], ["Bi", "16c", 0.0805, 0.0805, 0.0805]], "relaxed_in": "r²SCAN+rVV10", "starting_structure": "a calculated one from the Materials Project"}, "ground_state": {"method": "r²SCAN+rVV10", "program": "dft", "energy_above_hull_meV_per_atom": 8, "magnetic_order": "none"}, "notes_on_the_results": {"notes": ["The cheapest pair that stays exchanged is Bi–Cu (4.56 Å), whose exchange takes 4.62 eV.", "The mean distance to the atoms that were nearest to each site goes from 2.79 to 2.58 Å with Cu on Bi's site (3 Cu) and from 2.93 to 3.17 Å with Bi on Cu's site (4 La and 4 Bi, which end at 3.06 to 3.26 Å). The only distance that shortens by 0.4 Å or more, to under 3.6 Å, is Cu–La, from 3.44 to 3.04 Å.", "The crystal's gap in r²SCAN+rVV10 is 0.45 eV, and the swap leaves 4.0 electrons in it, about 0.2 eV above the valence band (from 0.0 to 0.7 eV in this cell). In so small a cell, the swap's energy can lie 0.5 eV from a lone one's.", "A learned potential (PET-OMat) gave DFT its first guesses, and found no other low minimum by pushing the atoms around this pair, leaving aside any in which it goes back. Also relaxed: Bi–La (3.44 Å), 0.56 eV higher; Bi–La (3.50 Å), 0.78 eV higher. Cu–La (3.07 Å) and Bi–Cu (2.79 Å) don't count, since on relaxing one of the two atoms goes back to its own site. But the exchange of Cu–La (3.07 Å) then leaves another defect, with an atom of Cu 2.9 Å from the nearest Cu site. That takes only about 1.3 eV, on the relaxation's k-points and with no further check, so the crystal may disorder more easily than its swap suggests. Further pairs were relaxed only with that potential, which puts Cu–La (5.60 Å) and Cu–La (5.01 Å) higher, though it can misrank them.", "The remaining notes are on the crystal's structure and ground state.", "In r²SCAN+rVV10, a gap as narrow as this crystal's is often half the real one, or less."]}, "run_times": {"this_property": ["The learned potential PET-OMat, relaxations of a supercell with an antisite pair, 2 runs (60 atoms): 32 s (3 defect positions) and 36 s (4 defect positions) on 16 vCPUs (AMD EPYC).", "r²SCAN+rVV10 relaxation in a fixed cell, 7 runs (60 atoms, 9 k-points): from 60 s (5 steps) to 5.2 min (22 steps) on 16 vCPUs (AMD EPYC), summing to 15 min.", "r²SCAN+rVV10 single point, 12 runs (60 atoms): from 88 s (9 k-points, spin-polarised) to 2.3 min (32 k-points) on 16 vCPUs (AMD EPYC), summing to 22 min.", "r²SCAN+rVV10 single point (20 atoms, 96 k-points): 46 s on 4 vCPUs (AMD EPYC).", "Together these used 10 vCPU-hours.", "Its runs, timed or not, include those on the perfect crystal."]}}